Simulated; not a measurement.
{"formula": "Sr2MgGa2", "space_group": "C2/m", "property": "relaxed structure and formation energy", "method": {"name": "r²SCAN", "program": "dft", "known_error": "On alloys and other crystals with few anions or none in our tests, it missed measured formation enthalpies by 0.05 eV per atom and volumes by 1.5% on average. Its competing phases and elements may have used any of our builds. Put on one zero, their energies agreed within 0.13 meV per atom in nine of ten, but about one magnetic run in fifty ended in another state."}, "notes": ["A learned potential took the relaxation's first steps, and DFT finished it. No distortion of lower symmetry was looked for, except any that an order of spins or orbitals brings, so the crystal may be unstable against one.", "The hull is built from a list of measured and predicted phases of these elements, in the same method. Most of those were relaxed by a learned potential and then loosely by DFT, which in a few left the potential's cell as it was.", "The states at the Fermi level are averaged over about 0.1 eV.", "A label such as Sr1 counts that element's sites, in the structure's order.", "The formation energy is relative to fcc Sr (ferromagnetic in r²SCAN, unlike the real metal; the moments lower that metal by about 8 meV per Sr atom), hcp Mg and α-Ga.", "Our list of phases has no other structure of this formula, so none was compared."], "structure": {"cell": {"a": 11.604, "b": 4.858, "c": 11.678, "beta": 119.22}, "sites": [["Sr", "4i", -0.0012, 0, 0.1788], ["Sr", "4i", 0.1916, 0, 0.6088], ["Mg", "4i", 0.2757, 0, 0.1288], ["Ga", "4i", 0.3728, 0, 0.9385], ["Ga", "4i", 0.491, 0, 0.604]], "relaxed_in": "r²SCAN", "before_relaxation": {"source": "a calculated one from the Alexandria database", "space_group": "C2/m", "cell": {"a": 12.116, "b": 4.743, "c": 11.679, "beta": 118.95}, "sites": [["Sr", "4i", 0.0059, 0, 0.1808], ["Sr", "4i", 0.1883, 0, 0.6089], ["Mg", "4i", 0.2747, 0, 0.1237], ["Ga", "4i", 0.3753, 0, 0.94], ["Ga", "4i", 0.4869, 0, 0.6079]]}}, "values": {"formation_energy_eV_per_atom": -0.39, "energy_above_hull_meV_per_atom": 40, "cohesive_energy_eV_per_atom": 2.59, "band_gap_eV": 0.0, "states_at_fermi_level_per_eV_per_atom": 0.73, "unenhanced_sommerfeld_coefficient_mJ_per_K2_per_mol_of_atoms": 1.73, "density_g_per_cm3": 3.92, "volume_Å3_per_atom": 28.73, "magnetic_order": "none", "dimensions_of_bonding": 3, "is_polar": false, "nearest_neighbours_Å": {"Ga–Ga": 2.54, "Mg–Ga": 2.86, "Sr–Ga": 3.35, "Sr–Mg": 3.39}, "neighbours": {"Sr1": "4 Mg (2 at 3.39, 1 at 3.45 and 1 at 3.54 Å), 7 Ga at 3.45 to 3.83 Å and 3 Sr (2 at 4.03 and 1 at 4.05 Å)", "Sr2": "6 Ga at 3.35 to 3.50 Å, 2 Mg at 3.78 Å and 6 Sr at 3.90 to 4.19 Å", "Mg": "4 Ga (2 at 2.86, 1 at 2.94 and 1 at 2.97 Å), 6 Sr at 3.39 to 3.78 Å and 2 Mg at 3.68 Å", "Ga1": "1 Ga at 2.58 Å, 3 Mg (2 at 2.86 and 1 at 2.94 Å) and 6 Sr at 3.37 to 3.83 Å", "Ga2": "1 Ga at 2.54 Å, 1 Mg at 2.97 Å and 7 Sr at 3.35 to 3.50 Å"}, "lowest_mixture_of_other_formulas": [{"formula": "SrMgGa", "space_group": "P4/nmm", "share_of_atoms": 0.6, "formation_energy_eV_per_atom": -0.382, "structure_is_from": "Alexandria"}, {"formula": "Sr8Ga7", "space_group": "P2_13", "share_of_atoms": 0.333, "formation_energy_eV_per_atom": -0.481, "structure_is_from": "the Materials Project"}, {"formula": "SrGa2", "space_group": "P6/mmm", "share_of_atoms": 0.067, "formation_energy_eV_per_atom": -0.602, "structure_is_from": "the Materials Project"}], "energy_above_that_mixture_meV_per_atom": 40}, "notes_on_the_results": {"notes": ["The relaxed crystal is itself among the listed phases, one from Alexandria.", "No moments survive from a start with parallel spins."]}, "run_times": {"relaxation_and_ground_state": ["The learned potential PET-MAD, first guess at the structure, which DFT may not use (10 atoms): 16 s on 4 vCPUs (AMD EPYC).", "r²SCAN single point, 2 runs (10 atoms): 14 s (128 k-points, light settings) and 24 s (40 k-points, spin-polarised) on 4 vCPUs (AMD EPYC).", "r²SCAN single point, 2 runs (10 atoms): 9 s (300 k-points) and 10 s (128 k-points, spin-polarised, light settings) on 16 vCPUs (AMD EPYC).", "r²SCAN relaxation (10 atoms, 128 k-points, 5 steps): 14 s on 16 vCPUs (AMD EPYC).", "r²SCAN single point with band energies (10 atoms, 192 k-points, bands at 270 k-points): 19 s on 16 vCPUs (AMD EPYC).", "Together these used 17 vCPU-minutes."]}}